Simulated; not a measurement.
{"formula": "CuIn2Se3I", "space_group": "Cm", "property": "effective masses", "method": {"name": "r²SCAN+rVV10 without spin–orbit coupling or phonons, as the bare bands' conductivity masses, averaged over each edge's carriers at 300 K", "program": "The DFT code and BoltzTraP2 26.3.1"}, "notes": ["A carrier's mass is the harmonic mean over directions.", "The distance to the next band is the least at one k-point, among the states within 0.1 eV of the edge.", "Spin–orbit coupling on its heavy atoms can change the masses markedly.", "The remaining notes are on the crystal's structure and ground state.", "r²SCAN binds monovalent Cu in halides too weakly against divalent Cu and the metal, by 0.3 to 0.5 eV for each Cu atom in our tests against measurement. So it makes the real CuCl, CuBr and CuI unstable, and halides with less Cu too stable.", "r²SCAN+rVV10 puts Cu's and Ag's filled d levels too high, so such a compound's gap is typically 0.6 to 1.1 eV too narrow, and can close."], "caution": "Some of these results are doubtful; see the notes after them.", "structure": {"cell": {"a": 13.75, "b": 4.105, "c": 7.126, "beta": 99.92}, "sites": [["Cu", "2a", 0, 0, 0], ["In", "2a", 0.2667, 0, 0.7351], ["In", "2a", 0.5094, 0, 0.4873], ["Se", "2a", 0.4571, 0, 0.8264], ["Se", "2a", 0.7045, 0, 0.5188], ["Se", "2a", 0.9369, 0, 0.291], ["I", "2a", 0.1954, 0, 0.0704]], "relaxed_in": "r²SCAN+rVV10", "starting_structure": "a calculated one from the Materials Project"}, "values": {"electron_mass_mₑ": 0.15, "electron_masses_by_direction_mₑ": {"at 5° from the normal to the bc plane": 0.18, "across that direction": 0.14}, "electron_density_of_states_mass_mₑ": 0.14, "effective_density_of_conduction_states_at_300_K_per_cm3": 1.3e+18, "conduction_bottom_at": "Γ", "distance_to_the_next_conduction_band_eV": 0.7, "hole_mass_mₑ": 0.83, "hole_masses_by_direction_mₑ": {"along b": 0.34, "at 4° from c": 1.6, "at 4° from the normal to the bc plane": 27}, "hole_density_of_states_mass_mₑ": 2.1, "effective_density_of_valence_states_at_300_K_per_cm3": 7.5e+19, "valence_top_at": "Γ", "distance_to_the_next_valence_band_eV": 0.04}, "ground_state": {"method": "r²SCAN+rVV10", "program": "dft", "energy_above_hull_meV_per_atom": 20, "magnetic_order": "none"}, "notes_on_the_results": {"notes": ["The gap of these bands, 0.53 eV, is well under HSE06's with spin–orbit coupling, 1.20, so a light band's mass is probably too light."], "on_the_method": {"known_error": "These bands' gap is far from HSE06's, which our tests don't cover, and a light band's mass can then be off by a factor of two or more."}}, "run_times": {"this_property": ["r²SCAN+rVV10 single point with band energies, 5 runs (7 atoms, 128 k-points): from 10 s (bands at 80 k-points) to 28 s (bands at 217 k-points) on 16 vCPUs (Intel Xeon), summing to 86 s.", "r²SCAN+rVV10 single point with band energies (7 atoms, 128 k-points, bands at 18 k-points): 20 s on 4 vCPUs (Intel Xeon).", "BoltzTraP2, band interpolation and Boltzmann transport (7 atoms, 4 bands, 549 irreducible k-points): 25 s on 4 vCPUs (AMD EPYC).", "Together these used 26 vCPU-minutes."]}}